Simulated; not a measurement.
{"formula": "LiTaO3", "space_group": "R-3", "property": "lattice thermal conductivity", "of": {"temperature_K": 600}, "method": {"name": "the phonons' Boltzmann equation with three-phonon, four-phonon and isotope scattering, and wave-like tunnelling between branches, on forces from r²SCAN", "program": "The DFT code, phono3py 4.13 and FourPhonon 1.3, with our own scripts for the force constants", "known_error": "In our tests near 300 K, some in PBEsol, crystals that were too anharmonic for this method or had imaginary modes came out at 0.3 to 4 times the measured value."}, "notes": ["The crystal is taken as perfectly ordered, and any mixing of its elements on one kind of site, as in a solid solution, would usually lower the conductivity, and greatly if their masses differ widely.", "Wavevectors q are in the reciprocal axes of the conventional cell.", "The values leave out spin–orbit coupling.", "The remaining notes are on the crystal's structure and ground state.", "In a wide-gap oxide of Ti, V, Nb, Ta, Mo or W, the gap in r²SCAN is typically 0 to 15% below the measured edge of absorption, by our tests."], "caution": "Some of these results are doubtful; see the notes after them.", "values": {"conductivity_W_per_m_K": null}, "structure": {"cell": {"a": 5.213, "c": 14.243}, "sites": [["Li", "6c", 0, 0, 0.1414], ["Ta", "6c", 0, 0, 0.3522], ["O", "18f", 0.0162, 0.3794, 0.9226]], "relaxed_in": "r²SCAN", "starting_structure": "a calculated one from the Open Quantum Materials Database"}, "ground_state": {"method": "r²SCAN", "program": "dft", "energy_above_hull_meV_per_atom": 53, "magnetic_order": "none"}, "notes_on_the_results": {"notes": ["The conductivity isn't settled, since at 600 K the calculated widths of its phonons are on average 23.9% of their frequencies, counting none as over 100%, and we trust this perturbation theory only up to 8%. Without four-phonon scattering, whose calculated rates are unsure once they are so high, the mean width would be 8.0%. The fitted force constants give no imaginary phonon.", "The solution itself came to 1.57 W/(m K), as a mean over directions. That and the figures below may be far off, and count as no values. In our tests, crystals that were too anharmonic mostly came out at 0.4 to 0.9 times their measured conductivities, but CuI at 4 times. The force constants were fitted to the forces in 142 randomly displaced supercells, with Born charges found by perturbation theory with r²SCAN.", "By direction, the solution came to 1.76 W/(m K) in the plane of a and b, and 1.21 along c.", "The heat capacity is 3.42 MJ/(m³ K). In displacements as large as classical thermal motion's, the cubic forces are 21% of the harmonic ones. The strongest bonds set that figure, which says little of a loosely held atom. Over all the modes, most of which carry little heat, the phonons' widths are on average 23.9% of their frequencies, and would be 8.0% without four-phonon scattering. Four-phonon collisions make 28% of the scattering of those that carry the heat.", "Half of the heat is carried by phonons below 66 cm⁻¹, and nine tenths below 532, in a spectrum that reaches 810. Half is carried by free paths of over 3.5 nm, in modes that hold 1.5% of the heat capacity. Half is carried by phonons that are faster than 2.7 km/s, and half by those that live longer than 1.2 ps. These medians follow whichever modes still carry the heat, so more scattering can raise them.", "By frequency, in steps of 100 cm⁻¹ from zero, the shares of the heat are 71, 9, 3, 3, 3, 3 and 5%, with 3% above 700. By branch, counted from the lowest at each wavevector, the first 6 carry 15, 32, 26, 6, 0 and 0%, and the other 24 together 20%.", "These are the 8 modes with the largest shares of the heat on this mesh of 1,089 wavevectors, each with its number of equivalent wavevectors, its frequency, speed and lifetime, and their joint share: branch 3 at q = (1/11, 0, 0), ×6, 39 cm⁻¹, 5.7 km/s, 3.5 ps, 4.4%; branch 2 at q = (1/11, 0, 0), ×6, 20 cm⁻¹, 2.9 km/s, 9.3 ps, 3.0%; branch 3 at q = (1/11, 0, 1/3), ×6, 43 cm⁻¹, 4.9 km/s, 2.1 ps, 2.0%; branch 3 at q = (0, 1/11, 1/3), ×6, 39 cm⁻¹, 4.7 km/s, 2.0 ps, 1.8%; branch 2 at q = (0, 1/11, 2/3), ×6, 37 cm⁻¹, 5.3 km/s, 2.1 ps, 1.7%; branch 3 at q = (0, 0, 1/3), ×2, 33 cm⁻¹, 4.0 km/s, 5.5 ps, 1.6%; branch 3 at q = (1/11, 1/11, 0), ×6, 65 cm⁻¹, 5.0 km/s, 1.8 ps, 1.4%; branch 2 at q = (1/11, 0, 2/3), ×6, 43 cm⁻¹, 4.7 km/s, 2.0 ps, 1.3%. The modes nearest Γ also stand for the longer waves that the mesh misses, so their shares, and those of the lowest frequencies, depend on the mesh. The four-phonon rates are sampled at random, so the lifetime and share of a mode that is scattered mostly that way can be far off.", "It would be 30% higher without four-phonon scattering, the same with one isotope of each element, and 1% lower by relaxation times, which treat every collision as resisting the flow. Tunnelling between modes gives 45% of it, or 0.70 W/(m K), which is left out of the shares of the heat above. Our own correction for the longest sound waves, which phono3py's mesh samples poorly, gives 5% of the conductivity. In grains of 100 nm, whose walls scatter every phonon, it is 1.52 W/(m K), or 97% as much. That includes 0.70 W/(m K) of tunnelling, which was calculated again with the walls' scattering added to the modes' widths. Of the heat in those grains, tunnelling aside, half is carried below 67 cm⁻¹ and nine tenths below 541, and the lowest three branches carry 71%. With tunnelling, the conductivity within such a grain is 1.70 W/(m K) along a, 1.70 along b and 1.18 along c. Tunnelling isn't calculated again for the mean values without four-phonon scattering and with one isotope of each element, but is held at 0.70 W/(m K).", "By the fitted force constants, the lowest optical mode at Γ is 120 cm⁻¹, moving the atoms mostly along c, with 96% of its kinetic energy on Ta; and the lowest mode of the waves that double the cell, at q = (0, 0, 3/2), is 35 cm⁻¹, moving the atoms mostly perpendicular to c, with 81% of its kinetic energy on Ta and 17% on O. Under 40 cm⁻¹ the fit can be off by tens of cm⁻¹, and can hide a weak instability. A mode can be low because its atoms are heavy, so these shares needn't show which atom is held most loosely.", "At 600 K its phonons are strongly damped. Heat then also shifts their frequencies, which is left out, and can change the value by a third or more.", "A separate calculation of its harmonic spectrum, by frozen waves, found no imaginary mode at its own wavevectors.", "The remaining notes are on the crystal's structure and ground state.", "The crystal lies 53 meV per atom above another structure of this formula, a measured one (COD 2101846) in space group R3c."]}, "run_times": {"this_property": ["Drawing of randomly displaced supercells: 1 s on 4 vCPUs (AMD EPYC).", "r²SCAN single point, 144 runs: from 10 s (30 atoms, 9 k-points) to 34 s (50 atoms, 9 k-points) on 4 vCPUs (Intel Xeon), summing to 50 min.", "r²SCAN single point, 2 runs (50 atoms, 12 k-points): 9 to 18 s each on 16 vCPUs (Intel Xeon).", "r²SCAN DFPT permittivity and Born charges with their ground state (10 atoms, 98 k-points, further k-points of its own for the field's response): 8 s on 16 vCPUs (Intel Xeon).", "phono3py and FourPhonon, phonon Boltzmann transport with three-phonon scattering and randomly sampled four-phonon processes, after a fit of force constants to given forces (10 atoms, 1,089 three-phonon q-points): 4.4 min on 16 vCPUs (AMD EPYC).", "Together these used 4.6 vCPU-hours."]}}